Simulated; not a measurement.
{"formula": "C20H22Mo2N2O8", "space_group": "P-1", "property": "band gap under pressure", "method": {"name": "r²SCAN+rVV10, from cells of slightly less and more volume with the shape and atoms relaxed, at 0 K", "program": "dft", "known_error": "In our tests of r²SCAN on nine mostly stiff crystals without moments, the gap's dE/d ln V was on average 1.0 eV from the measured one and its dE/dP 7 meV per GPa, though a soft crystal's error per GPa can be many times that."}, "notes": ["Its molecules, chains or layers are only weakly bound to one another, so the modulus, and any slope per GPa, is rough."], "caution": "Some of these results are doubtful; see the notes after them.", "values": {"gap_slope_with_pressure_meV_per_GPa": 34.1, "gap_slope_with_log_volume_eV": -0.44, "least_direct_gap_slope_with_log_volume_eV": -0.55, "hydrostatic_bulk_modulus_GPa": 12.8}, "structure": {"cell": {"a": 7.475, "b": 8.306, "c": 9.578, "alpha": 99.14, "beta": 112.93, "gamma": 102.27}, "sites": [["N", "2i", 0.2499, 0.1902, 0.29], ["H", "2i", -0.0142, 0.118, 0.0838], ["H", "2i", 0.0445, 0.5047, 0.8284], ["H", "2i", 0.0824, 0.4577, 0.356], ["H", "2i", 0.1355, 0.2797, 0.9417], ["H", "2i", 0.2218, 0.5819, 0.273], ["H", "2i", 0.2991, 0.8633, 0.176], ["H", "2i", 0.2996, 0.5367, 0.6328], ["H", "2i", 0.3204, 0.4065, 0.8388], ["H", "2i", 0.3817, 0.7849, 0.035], ["H", "2i", 0.4028, 1.0032, 0.0837], ["H", "2i", 0.4745, 0.7239, 0.5146], ["Mo", "2i", 0.0605, 0.0714, 0.4388], ["C", "2i", 0.0579, 0.7108, 0.3671], ["C", "2i", 0.083, 0.552, 0.2891], ["C", "2i", 0.1454, 0.1935, 0.1412], ["C", "2i", 0.23, 0.287, 0.063], ["C", "2i", 0.3789, 0.0733, 0.7404], ["C", "2i", 0.4124, 0.8931, 0.1315], ["C", "2i", 0.4339, 0.3902, 0.1438], ["C", "2i", 0.446, 0.2842, 0.3661], ["C", "2i", 0.4646, 0.499, 0.9235], ["C", "2i", 0.4578, 0.6134, 0.7004], ["O", "2i", 0.0191, 0.2967, 0.5353], ["O", "2i", 0.1069, 0.8488, 0.3311], ["O", "2i", 0.2255, 0.9833, 0.7508], ["O", "2i", 0.3566, 0.1355, 0.6235]], "relaxed_in": "r²SCAN+rVV10", "starting_structure": "a measured one from the Crystallography Open Database"}, "ground_state": {"method": "r²SCAN+rVV10", "program": "dft", "energy_above_hull_meV_per_atom": 191, "band_gap_eV": 0.67, "magnetic_order": "none"}, "notes_on_the_results": {"notes": ["With 2% less and more volume (steps of 0.02 in ln V), and the shape and atoms relaxed, the pressure changes by +0.28 and −0.23 GPa, which is a bulk modulus of 12.8 GPa. Each 1% of volume changes a by 0.38%, b by 0.31% and c by 0.23%, and the angles too.", "The r²SCAN+rVV10 gap changes by +9 meV when squeezed and by −9 meV when stretched, so dE/d ln V is −0.44 eV and dE/dP is 34.1 meV per GPa.", "The least direct gap changes by +11 meV when squeezed and by −11 meV when stretched, so its dE/d ln V is −0.55 eV and its dE/dP is 42.6 meV per GPa.", "A slope of under 1 eV in the volume is within the method's error, so even its sign is unsure.", "The remaining notes are on the crystal's structure and ground state.", "At its size, the gap in r²SCAN+rVV10 is typically 20 to 40% too narrow, by our tests, and can be under half the real one."]}, "run_times": {"this_property": ["r²SCAN+rVV10 relaxation in a fixed cell, 11 runs (54 atoms, 100 k-points): from 43 s (3 steps) to 2.0 min (10 steps) on 16 vCPUs (AMD EPYC), summing to 15 min.", "r²SCAN+rVV10 single point with band energies, 3 runs (54 atoms, 48 k-points, bands at 81 k-points): 22 to 33 s each on 16 vCPUs (AMD EPYC), summing to 78 s.", "Together these used 4.3 vCPU-hours."]}}